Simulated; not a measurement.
{"formula": "Na2TlNpS4", "space_group": "P2/m", "property": "altermagnetism and spin splitting", "method": {"name": "r²SCAN", "program": "dft", "known_error": "Its classing of a given order agreed with a second analysis for all 137 antiferromagnets in our tests, so it is as sure as the calculated order and structure."}, "notes": ["The values leave out spin–orbit coupling.", "The remaining notes are on the crystal's structure and ground state.", "A partly filled 5f shell has several states in r²SCAN, and a calculation can end in one that is up to 0.1 eV per atom above the lowest, with another gap and another ranking of the magnetic orders.", "The moments on neptunium are the spins alone, without the orbital moment, which opposes the spin and is usually as large or larger. The real moments on neptunium, and their order, may be quite different, or they may vanish.", "r²SCAN puts the filled 5f levels of neptunium too high and the empty ones too low, so the real gap may be much wider than r²SCAN's.", "r²SCAN can choose the wrong magnetic order, or give one to a crystal that really has none."], "caution": "The crystal's structure or ground state is in some doubt; see the notes after the results.", "structure": {"cell": {"a": 6.916, "b": 4.058, "c": 7.423, "beta": 110.64}, "sites": [["Na", "1a", 0, 0, 0], ["Na", "1f", 0, 0.5, 0.5], ["Tl", "1e", 0.5, 0.5, 0], ["Np", "1g", 0.5, 0, 0.5], ["S", "2m", 0.2749, 0, 0.7079], ["S", "2n", 0.267, 0.5, 0.2775]], "relaxed_in": "r²SCAN", "starting_structure": "a calculated one from the Alexandria database"}, "values": {"is_altermagnet": false, "largest_spin_moment_within_a_sphere_μB": 2.67}, "ground_state": {"method": "r²SCAN", "program": "dft", "energy_above_hull_meV_per_atom": 96, "magnetic_order": "antiferromagnetic"}, "notes_on_the_results": {"notes": ["In the calculated order, spins are parallel out to 4.06 Å, and opposed in half of the Np–Np pairs at 6.92 Å and in all at 7.42 Å. The real crystal's pattern can be another.", "It isn't an altermagnet, since a translation takes one spin's atoms to the other's, which makes the two spins' bands the same at every k-point. None of the orders that were searched is one.", "The remaining notes are on the crystal's structure and ground state.", "The ground state's band edges weren't searched for again with spin–orbit coupling, so its gap with that may be too wide."]}}